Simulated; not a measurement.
{"formula": "Sr2AlSn3", "space_group": "Cm", "property": "electric field gradients and quadrupole couplings", "method": {"name": "r²SCAN", "program": "dft", "known_error": "In our tests on 74 crystals, 83 quadrupole couplings of various elements lay typically 10% from the measured ones, and within 25% four times in five, though small ones can be far off."}, "notes": ["The gradients are for atoms at rest. Vzz is the tensor's principal value of largest size. A coupling is the size of eQVzz/h, for the isotope's tabulated quadrupole moment Q (Stone, IAEA, INDC(NDS)-0833, 2021). A site's number counts its element's sites in the structure's order.", "Spin–orbit coupling is left out, which can move the gradients at and beside Sn. In our tests it moved some heavy elements' by next to nothing, and Bi's in Bi₂Se₃ by over half."], "caution": "Some of these results are doubtful; see the notes after them.", "structure": {"cell": {"a": 12.228, "b": 4.647, "c": 7.895, "beta": 127.83}, "sites": [["Sr", "2a", 0, 0, 0], ["Sr", "2a", 0.1261, 0, 0.6387], ["Al", "2a", 0.4036, 0, 0.2351], ["Sn", "2a", 0.3974, 0, 0.5977], ["Sn", "2a", 0.6987, 0, 0.4009], ["Sn", "2a", 0.7437, 0, 0.0532]], "relaxed_in": "r²SCAN", "starting_structure": "a calculated one from the Alexandria database"}, "values": {"sites": {"Sr1": {"Vzz_1e21_V_per_m2": 1.76, "asymmetry": 0.23, "isotope": "87Sr", "quadrupole_coupling_size_MHz": 12.9, "highest_NQR_line_MHz": 2.15}, "Sr2": {"Vzz_1e21_V_per_m2": 1.93, "asymmetry": 0.73, "isotope": "87Sr", "quadrupole_coupling_size_MHz": 14.2, "highest_NQR_line_MHz": 2.26}, "Al": {"Vzz_1e21_V_per_m2": 1.14, "asymmetry": 0.7, "Vzz_axis": "at 56° to its shortest bond (to Sn)", "isotope": "27Al", "quadrupole_coupling_size_MHz": 4.05, "highest_NQR_line_MHz": 1.13}, "Sn1": {"Vzz_1e21_V_per_m2": -15.3, "asymmetry": 0.9}, "Sn2": {"Vzz_1e21_V_per_m2": 6.6, "asymmetry": 0.4}, "Sn3": {"Vzz_1e21_V_per_m2": -8.65, "asymmetry": 0.63}}}, "ground_state": {"method": "r²SCAN", "program": "dft", "energy_above_hull_meV_per_atom": 93, "magnetic_order": "none"}, "notes_on_the_results": {"notes": ["By Löwdin's projections, Al's p orbital along the axis of Vzz holds 0.66 electrons, and the two across it 0.73 each on average. These counts move charge from anions to cations, so they compare only between sites with like neighbours, and to about 0.03 electron. In our tests an imbalance of under 0.2 electron followed the gradient poorly.", "At Sr1, Sr2, Sn1, Sn2 and Sn3, a coarser mesh of k-points may change the gradient by up to a quarter, or by 0.04 × 10²¹ V/m² where it is small.", "Where the asymmetry is near 1, Vzz's sign and axis say little.", "The remaining notes are on the crystal's structure and ground state.", "Started from a learned potential's guess instead, DFT relaxes the crystal into another form, with space group Cm and 30.40 Å³ per atom, which is 27 meV per atom lower, and which the energy above the hull doesn't count."]}, "run_times": {"this_property": ["r²SCAN single point with electric field gradients, 2 runs (6 atoms): 18 s (1,080 k-points) and 31 s (2,304 k-points) on 16 vCPUs (AMD EPYC).", "r²SCAN single point (6 atoms, 480 k-points): 38 s on 4 vCPUs (AMD EPYC).", "Together these used 16 vCPU-minutes."]}}